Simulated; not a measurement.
{"formula": "B6C", "space_group": "R-3m", "property": "surface energy and work function", "of": {"face": "(1 0 -1 1)", "terminations": ["4 B, with 2 B at 0.89 Å beneath it as cut", "2 B, with 2 B at 0.58 Å and C at 0.76 Å beneath it as cut"]}, "method": {"name": "r²SCAN on a slab", "program": "dft", "known_error": "In our r²SCAN tests, work functions were 0.2 eV too low on average and up to 0.7 (37 faces of 16 crystals), and five elements' mean surface energies within 21% of measurement; compounds' are untested."}, "notes": ["The surface stress is rough: in our test on one face of a metal, it went from 0.8 to 1.9 N/m with the mesh and the thickness.", "The cut breaks 41.2 B–B (1.78 to 1.87 Å) bonds per nm², for the two new faces together.", "The slab's two sides differ, so its energy and stress are their means, and any pair of numbers is in the order of the terminations.", "The slab is bare and stoichiometric. A learned potential (PET-OMat) chose its cut and starting positions, from which r²SCAN relaxed it, with its middle held. A reconstruction may have been missed, and no other thickness was tried."], "structure": {"cell": {"a": 5.541, "c": 12.218}, "sites": [["B", "18h", 0.1125, 0.8875, 0.3886], ["B", "18h", 0.1601, 0.8399, 0.1409], ["C", "6c", 0, 0, 0.1307]], "relaxed_in": "r²SCAN", "starting_structure": "a calculated one from the Open Quantum Materials Database", "slab": {"atoms": 42, "thickness_A": 13.4, "surface_cell": {"a": 5.18, "b": 5.18, "gamma": 115.3}}}, "values": {"mean_surface_energy_J_per_m2": 3.44, "work_function_eV": [5.93, 4.79], "mean_tensile_surface_stress_averaged_over_directions_N_per_m": -0.3, "outer_atoms_move_out_from_slab_middle_A": [{"B": {"least": -0.23, "greatest": -0.05}}, {"B": -0.36}]}, "ground_state": {"method": "r²SCAN", "program": "dft", "energy_above_hull_meV_per_atom": 54, "magnetic_order": "none"}, "notes_on_the_results": {"notes": ["Another cut of this face gives 3.33 J/m², as the mean of its two sides."]}, "run_times": {"this_property": ["The learned potential PET-OMat, first guess at the structure, which DFT may not use (14 atoms): 11 s on 4 vCPUs (Intel Xeon).", "The learned potential PET-OMat, screening and relaxations of candidate slabs, 3 runs (at most 112 atoms): from 1.8 min (1 face) to 8.0 min (12 faces) on 16 vCPUs (AMD EPYC), summing to 12 min.", "r²SCAN relaxation in a fixed cell, 4 runs (cell with vacuum): from 9 s (42 atoms, 49 k-points, 5 steps) to 74 s (84 atoms, 28 k-points, 10 steps) on 16 vCPUs (AMD EPYC), summing to 2.2 min.", "r²SCAN single point, 8 runs: from 10 s (14 atoms, 1,815 k-points) to 83 s (84 atoms, 66 k-points, cell with vacuum) on 16 vCPUs (AMD EPYC), summing to 4.3 min.", "Together these used 5.0 vCPU-hours.", "These runs were for 4 cuts of its faces together."]}}